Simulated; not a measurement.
{"formula": "ScTiGa2", "space_group": "P4/mmm", "property": "a calculation that gave no result", "of": {"calculation": "the spins' linear response", "settings": {"transition": "Néel", "functional": "r2SCAN"}}, "method": {"name": "the spins' linear response, for the crystal as relaxed in r²SCAN", "program": "dft"}, "notes": ["The remaining notes are on the crystal's structure and ground state.", "r²SCAN can give a metal moments that are too large, or that the real one lacks, and can choose the wrong order."], "caution": "The crystal's structure or ground state is in some doubt; see the notes after the results.", "structure": {"cell": {"a": 2.909, "c": 7.977}, "sites": [["Sc", "1a", 0, 0, 0], ["Ti", "1b", 0, 0, 0.5], ["Ga", "2h", 0.5, 0.5, 0.2618]], "relaxed_in": "r²SCAN", "starting_structure": "a calculated one from the Alexandria database"}, "ground_state": {"method": "r²SCAN", "program": "dft", "energy_above_hull_meV_per_atom": 55, "magnetic_order": "antiferromagnetic", "kind_of_order_is_decided_in_this_method": false}, "notes_on_the_results": {"notes": ["The calculation in r²SCAN gave no ordering temperature. The response couldn't be completed, as happens where a moment dies on the finer mesh or the state is unstable, so there are no values.", "The remaining notes are on the crystal's structure and ground state.", "The magnetic order is undecided, since the lowest states are too close to rank with confidence."]}, "run_times": {"this_calculation": ["r²SCAN single point (8 atoms, 100 k-points, spin-polarised, light settings): 7 s on 4 vCPUs (AMD EPYC).", "r²SCAN single point with exchange couplings, stopped by an error (8 atoms, 648 k-points, spin-polarised): 94 s on 16 vCPUs (AMD EPYC).", "Together these used 26 vCPU-minutes."]}}